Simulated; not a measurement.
{"formula": "BaCaAu3", "space_group": "Cmcm", "property": "surface energy and work function", "of": {"face": "(1 3 1)", "termination": "2 Au, with CaAu at 0.15 Å beneath it as cut"}, "method": {"name": "r²SCAN on a slab", "program": "dft", "known_error": "In our r²SCAN tests, work functions were 0.2 eV too low on average and up to 0.7 (37 faces of 16 crystals), and five elements' mean surface energies within 21% of measurement; compounds' are untested."}, "notes": ["The surface stress is rough: in our test on one face of a metal, it went from 0.8 to 1.9 N/m with the mesh and the thickness.", "The slab is bare and stoichiometric. A learned potential (PET-OMat) chose its cut and starting positions, from which r²SCAN relaxed it. A reconstruction may have been missed, and no other thickness was tried.", "The values leave out spin–orbit coupling."], "values": {"surface_energy_J_per_m2": 0.55, "work_function_eV": 2.83, "tensile_surface_stress_averaged_over_directions_N_per_m": 0.5, "outer_atoms_move_out_from_slab_middle_A": {"Au": {"least": -0.27, "greatest": -0.14}}}, "structure": {"cell": {"a": 4.114, "b": 28.327, "c": 4.659}, "sites": [["Ba", "4c", 0, 0.0754, 0.25], ["Ca", "4c", 0, 0.793, 0.25], ["Au", "4c", 0, 0.3727, 0.25], ["Au", "4c", 0, 0.4725, 0.25], ["Au", "4c", 0, 0.6859, 0.25]], "relaxed_in": "r²SCAN", "starting_structure": "a calculated one from the Alexandria database", "slab": {"atoms": 40, "thickness_A": 11.7, "surface_cell": {"a": 6.21, "b": 15.05, "gamma": 98.1}}}, "ground_state": {"method": "r²SCAN", "program": "dft", "energy_above_hull_meV_per_atom": 11, "magnetic_order": "none"}, "notes_on_the_results": {"notes": ["The cut breaks 13.0 Ba–Au (3.39 to 3.75 Å), 6.5 Ca–Au (3.06 to 3.16 Å) and 3.2 Au–Au (2.80 to 2.86 Å) bonds per nm², for the two new faces together."]}, "run_times": {"this_property": ["The learned potential PET-OMat, first guess at the structure, which DFT may not use (10 atoms): 9 s on 4 vCPUs (AMD EPYC).", "The learned potential PET-OMat, screening and relaxations of candidate slabs, 3 runs (at most 112 atoms): from 27 s (1 face) to 2.9 min (15 faces) on 16 vCPUs, summing to 3.8 min.", "r²SCAN relaxation in a fixed cell, 3 runs (cell with vacuum): from 7 s (10 atoms, 72 k-points, 4 steps) to 2.1 min (40 atoms, 18 k-points, 4 steps) on 16 vCPUs, summing to 2.9 min.", "r²SCAN single point, 5 runs: from 14 s (10 atoms, 840 k-points) to 62 s (40 atoms, 36 k-points, cell with vacuum) on 16 vCPUs, summing to 3.3 min.", "r²SCAN single point (10 atoms, 168 k-points, cell with vacuum): 61 s on 4 vCPUs (Intel Xeon).", "Together these used 2.7 vCPU-hours.", "These runs were for 3 cuts of its faces together."]}}